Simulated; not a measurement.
{"formula": "CaGeO3", "space_group": "P-1", "property": "point defect", "of": {"defect": "Sb on Ge's site", "site": ["Ge", "2i", 0.1505, 0.9091, 0.2162]}, "method": {"name": "r²SCAN supercell at one k-point, searched from several starting structures in PBEsol, relaxed in VASP, given its energies by single points in our DFT code, corrected for its size, and set against HSE06's band edges", "program": "VASP 6.6.1 for the supercells' structures, with our DFT code for their energies, our DFT code for the band edges and the permittivity, and pydefect 0.10.1 for the correction", "known_error": "Twenty donors' levels were 0.15 eV from measured ones on average, but the seven deeper than 0.1 eV were 0.4 off and the worst 1.4; formation energies were 0.5 eV off for Schottky and Frenkel pairs, nearly all in halides, and a like calculation of neutral oxygen vacancies was 0.8 eV off. All those tests but the oxygen vacancies' had VASP's energies for the supercells, and not our DFT code's. The cells weren't relaxed again in our DFT code, which would usually change the energies only slightly. A capture's relaxation and emission peak are more sensitive to that."}, "notes": ["The remaining notes are on the crystal's structure and ground state.", "A crystal with this formula and space group has been made, but this one began from another, predicted structure, and needn't have the same arrangement of atoms.", "The gap in r²SCAN is typically 20 to 30% too narrow, by our tests."], "caution": "Some of these results are doubtful; see the notes after them.", "values": {"host_band_gap_eV": 5.22, "stable_charges": [1, -1], "further_charges_may_be_stable": true, "transition_levels": [{"charges": "+1/-1", "above_valence_band_eV": 3.6, "below_conduction_band_eV": 1.62}], "formation_energy_with_fermi_level_at_valence_band_top_eV": {"+1": -1.4, "0": 2.21, "-1": 5.81}, "formation_energy_with_fermi_level_in_mid_gap_eV": 1.21, "growth_for_these_energies": {"favours_the_defect": "most", "chemical_potentials_from_elements_at_0_K_eV": {"Sb": 0.0, "Ge": -0.85}, "in_equilibrium_with": ["the phases into which the crystal would decompose, in its place", "elemental Sb", "solid CaGe₂O₅ from the Materials Project", "solid Ca₂GeO₄ from the Materials Project", "solid Ca₂Sb₂O₇ from the Materials Project"]}, "capture_of_a_carrier": {"charge_before": -1, "captures": "hole", "zero_phonon_line_eV": 3.6, "relaxation_energy_eV": 1.24, "mean_phonon_energy_meV": 58, "huang_rhys_factor": null, "classical_barrier_to_nonradiative_capture_eV": null, "emission_peak_if_radiative_eV": 2.36, "emission_width_at_300_K_eV": 0.7}}, "structure": {"cell": {"a": 6.835, "b": 6.846, "c": 9.399, "alpha": 84.84, "beta": 70.65, "gamma": 77.32}, "sites": [["Ca", "2i", 0.0652, 0.4325, 0.1678], ["Ca", "2i", 0.2436, 0.2746, 0.4924], ["Ca", "2i", 0.2821, 0.8932, 0.8681], ["Ge", "2i", 0.1505, 0.9091, 0.2162], ["Ge", "2i", 0.2781, 0.7748, 0.4965], ["Ge", "2i", 0.4786, 0.4427, 0.8093], ["O", "2i", 0.0288, 0.2451, 0.7408], ["O", "2i", 0.0905, 0.1015, 0.0964], ["O", "2i", 0.0947, 0.6247, 0.5651], ["O", "2i", 0.1984, 0.9793, 0.3776], ["O", "2i", 0.2246, 0.5455, 0.9171], ["O", "2i", 0.3617, 0.8837, 0.6165], ["O", "2i", 0.3737, 0.3717, 0.2286], ["O", "2i", 0.4096, 0.7788, 0.104], ["O", "2i", 0.4803, 0.358, 0.634]], "relaxed_in": "r²SCAN", "starting_structure": "a calculated one from the Alexandria database"}, "ground_state": {"method": "r²SCAN", "program": "our DFT code", "energy_above_hull_meV_per_atom": 21, "magnetic_order": "none"}, "notes_on_the_results": {"notes": ["Charges from +1 to −1 were calculated, in a supercell of 90 atoms whose images lie 10.7 Å apart. There, at one mean-value k-point, away from Γ, VASP relaxed 13 defect structures with PBEsol, and then, with r²SCAN, the best at each charge that the defect held. A relaxation stops, often at its first step in the second functional, once it is predicted to gain under 4 meV more in the first or 8 meV in the second, and that gain is counted. One that runs out of steps may have up to 50 meV left. The size correction (after Kumagai and Oba) uses a static permittivity of 8.3 to 14.5 by axis. Of three sites it is on the one that is lowest at a charge of +1, by 0.21 and 0.24 eV in PBEsol. Its other charges were started only there, and on another site its levels may differ.", "Aligned by the mean electrostatic potential, HSE06's valence-band top lies 0.78 eV below r²SCAN's, and its conduction-band bottom 0.32 eV above r²SCAN's, whose gap is 4.13 eV with the supercell's settings. Unless it is said below, a deep level stays put while those edges move, so its depth changes by that edge's shift.", "The formation energies and levels are from single points in our DFT code with r²SCAN, at the same k-point, on the structures that VASP relaxed: the perfect cell's and the defect's at charges of +1, 0 and −1. The elements' energies are our DFT code's too, as the chemical potentials are. The structures, the spins, the orbitals that decide which states count and the relaxation that follows a capture are VASP's. So are r²SCAN's own gap and band edges above, and the energy by which the perfect crystal traps a carrier, which therefore compares only roughly with the energies here.", "The level (+1/−1) takes more than one electron at once, but there the charge 0 lies 0.00 eV higher, so near that a negative U isn't shown.", "At a charge of +1, it has 5 O at 1.85 to 2.15 Å, where Ge had 4 O at 1.72 to 1.81 Å, and lies 0.3 Å off the site, and one O atom has moved 0.9 Å towards the defect's site. At a charge of −1, it has 4 O at 1.96 to 2.18 Å, where Ge had 4 O at 1.72 to 1.81 Å, and lies 0.5 Å off the site.", "These energies put the crystal 12 meV per atom above its competing phases of other formulas, which is within the functional's error, so it is taken as level with them, which narrows the chemical potentials' range or fixes them.", "At a charge of −1 the defect can capture a hole from the valence-band top, which frees 3.60 eV. The atoms then move, by 3.5 amu^½ Å in mass-weighted distance, and give 1.24 eV to phonons, so the emission peaks at 2.36 eV. Of that relaxation, 0.40 eV is the correction for the cell's size, mostly for the ions' polarisation beyond it. The motion and its forces are only those within the cell. By the forces that set off that motion, the phonons' mean energy is 58 meV. That makes the band 0.63 eV wide at half its height in the cold, and 0.70 eV at 300 K. The classical barrier to capture and the Huang–Rhys factor are too sensitive to the small forces that were left on the initial structure to be given. Any error in HSE06's gap passes into these energies. This capture is at the level (0/−1), 3.60 eV above the valence-band top and 1.62 eV below the conduction-band bottom. That isn't among the levels above, since the state at a charge of 0 misses being stable by 0.00 eV where it comes nearest. In that state, with one unpaired electron and 85% of the atoms' spin on three O and one Sb, it has 4 O at 1.90 to 2.02 Å, where Ge had 4 O at 1.72 to 1.81 Å, and lies 0.4 Å off the site. Stiff modes rule the phonons' mean energy, so a Huang–Rhys factor made from it would be a lower bound. The hole is taken from its band's edge, though by this method it first traps itself in this crystal, by 1.03 eV, which would lower the zero-phonon line by as much. In our tests in GaN, this method's emission peaks were 0.15 to 0.9 eV too low.", "O₂ is taken as no richer than at 1000 K and 1 bar, and all else is at 0 K. With the Fermi level less than 1.40 eV above the valence-band top its energy is below zero, so it would form until it had pushed the Fermi level back.", "Only the nearest neighbours are listed, so longer bonds may be left out. HSE06 often makes so wide a gap too narrow, by a few tenths of an eV or, in the widest, by over 2 eV, so levels may lie further from one edge or both than is given, and one just inside the true gap may be missed. The edges' error also passes into the formation energies of charged states, and of those with a shallow or localised carrier.", "The remaining notes are on the crystal's structure and ground state.", "The crystal lies 21 meV per atom above another structure of this formula, one from the Materials Project in space group I4_1/a."]}, "run_times": {"this_property": ["Our DFT code, r²SCAN single point (30 atoms, 24 k-points): 34 s on 4 vCPUs (Intel Xeon).", "Our DFT code, HSE06 single point with band energies (30 atoms, 18 k-points, bands at 3 k-points): 4.2 min on 16 vCPUs (Intel Xeon).", "Our DFT code, r²SCAN single point with band energies (30 atoms, 60 k-points, bands at 4 k-points): 9 s on 16 vCPUs (AMD EPYC).", "Our DFT code, r²SCAN DFPT Γ-point phonons, permittivity and Born charges with their ground state (30 atoms, 24 k-points, further k-points of its own for the field's response): 79 s on 16 vCPUs (AMD EPYC).", "pydefect, finite-size charge corrections, 13 runs: 2 to 3 s each on 4 vCPUs (AMD EPYC), summing to 29 s.", "Our DFT code, r²SCAN single point, 4 runs (90 atoms, 1 k-point): from 31 s to 77 s (spin-polarised) on 4 vCPUs (Intel Xeon), summing to 3.8 min.", "Its runs, timed or not, include those on the perfect crystal, and any on an element, but not those behind its hull of competing phases."]}}